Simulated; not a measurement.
{"property": "energy of a planar fault in a random alloy", "host": "GaN", "host_structure": "wurtzite", "alloy": "Ga(1−x)Al(x)N at x = 0.75", "fault": "I2 stacking fault on (0 0 0 1)", "series": ["The I2 stacking fault on (0 0 0 1) in wurtzite Ga(1−x)Al(x)N"], "definition": "The energy is the excess over the same cell before it slips, for each unit of area. It's the mean over six planes, each slipped in turn in its three directions, with no atoms changing places, and so with no segregation. The alloy is taken as random, in the host's structure, and needn't be stable so.", "method": "r²SCAN, with plane waves and PAW, in a leaning periodic cell of 144 atoms with no vacuum, and one fault in its 15 Å. The cell is a special quasirandom one of our own making, with as many guests in each plane, annealed so that their pairs, and the changes in those on slipping, are near a random alloy's. Its volume and c/a and atoms were relaxed. After each slip the atoms and the cell's height relaxed again. The plane waves faded out smoothly about a cutoff of 510 eV, with Gaussian smearing of 0.02 eV, and energies are taken to zero width. It was relaxed on 2×2×1 k-points, and its energy is on 3×3×2. The DFT code's search for lower electronic states ran on each final structure, and included magnetic ones. HSE06 and PBEsol repeated every slip as single points on r²SCAN's structures, at 480 and 480 eV. The structures were scaled by 1.000 for PBEsol, which brings the pure host to that functional's own volume. HSE06 took the coarser mesh, and its energies add r²SCAN's change from that to the finer one. There is no spin–orbit coupling, and no vibration or temperature. r²SCAN took 3 such cells, from different seeds, and the energy is their mean. The other methods took the first alone, and add r²SCAN's change from that to the mean. The details below are the first's.", "known_errors": "The changes from the pure host missed their check against six measured alloys, of Cu, Ag, Ni and Ge. All fell, as measured, but five fell too far, and the median error was 91% (19 mJ/m²). In Cu that can take the energy below zero, where the measured ones stay positive. The one semiconductor was GeSi, whose measured change is within its own error. Real alloys needn't be random. Denser k-meshes moved three metallic alloys' energies by about 2 mJ/m² or less, which is up to a third of a small one. Six pure metals in this short cell were within 3 mJ/m² of their own records, which is 16% for Ag. Dilute cells from different seeds can be alike, and then understate the error.", "fault_energy_mJ_per_m2": {"r2SCAN": 141, "HSE06": 161, "PBEsol": 126}, "agreement": "The methods agree on the sign. They span 35, or 25% of their mean size.", "by_cell_r2SCAN_mJ_per_m2": [141, 142, 141], "by_slip_mJ_per_m2": {"r2SCAN": [142, 142, 140, 142, 140, 139, 141, 142, 138, 143, 140, 141, 146, 140, 143, 140, 142, 139], "HSE06": [162, 162, 159, 162, 160, 158, 160, 162, 158, 163, 159, 161, 165, 159, 163, 159, 162, 159], "PBEsol": [126, 126, 124, 126, 125, 123, 125, 126, 123, 127, 124, 125, 130, 125, 128, 124, 126, 124]}, "standard_deviation_of_single_slips_r2SCAN_mJ_per_m2": 1.9, "at_the_fault_r2SCAN": {"on_the_coarser_mesh_mJ_per_m2": 147, "expansion_along_the_normal_ang": 0.043, "bonds_across_a_plane": {"Al–N": {"count": 27.0, "mean_ang": 1.894}, "Ga–N": {"count": 9.0, "mean_ang": 1.948}}}, "before_the_slip_r2SCAN": {"a_ang": 3.125, "c_ang": 5.037, "a_over_the_host's": 0.9814, "bonds_in_the_cell": {"Al–N": {"count": 216.0, "mean_ang": 1.893}, "Ga–N": {"count": 72.0, "mean_ang": 1.945}}, "mean_bader_charges_e": {"Al": 2.5, "Ga": 1.66, "N": -2.29}, "cell_ang": [[9.374, -5.412, 0.0], [0.0, 10.824, 0.0], [0.0, 0.0, 15.112]], "atoms_ang": ["Al 1.555 0.890 0.301", "Al 3.121 3.606 0.296", "Ga 4.680 0.917 0.293", "Al 6.262 3.608 0.314", "Al 7.821 0.921 0.297", "Al 0.008 9.019 0.304", "Al 1.568 6.328 0.295", "Al 3.106 -1.811 0.289", "Al 4.677 6.314 0.312", "Ga 6.246 -1.804 0.309", "Al 7.819 -4.527 0.325", "Ga 0.003 3.603 0.294", "N 1.555 0.897 2.210", "N 3.120 3.568 2.187", "N 4.687 0.947 2.245", "N 6.298 3.589 2.206", "N 7.818 0.901 2.207", "N 0.003 9.025 2.211", "N 1.563 6.355 2.199", "N 3.081 -1.817 2.189", "N 4.683 6.359 2.210", "N 6.282 -1.822 2.256", "N 7.816 -4.520 2.227", "N -0.037 3.578 2.245", "Al 3.106 1.799 2.822", "Ga 4.696 4.506 2.826", "Al 6.264 1.807 2.814", "Al 7.825 4.507 2.820", "Al 0.000 7.228 2.804", "Al 1.554 -0.900 2.814", "Al 3.123 7.228 2.819", "Ga 4.675 -0.904 2.827", "Al 6.259 -3.621 2.824", "Al 7.814 -0.894 2.820", "Al -0.004 1.787 2.831", "Ga 1.557 4.513 2.832", "N 3.074 1.829 4.718", "N 4.685 4.504 4.787", "N 6.250 1.847 4.705", "N 7.817 4.506 4.729", "N 0.043 7.248 4.705", "N 1.562 -0.894 4.722", "N 3.133 7.220 4.728", "N 4.648 -0.921 4.765", "N 6.252 -3.666 4.722", "N 7.847 -0.920 4.709", "N -0.005 1.795 4.737", "N 1.564 4.512 4.790", "Al 1.553 0.900 5.336", "Al 3.123 3.605 5.350", "Ga 4.675 0.920 5.357", "Al 6.262 3.618 5.345", "Ga 7.826 0.911 5.343", "Al 0.007 9.033 5.324", "Al 1.571 6.324 5.314", "Al 3.101 -1.808 5.342", "Al 4.685 6.311 5.338", "Ga 6.253 -1.823 5.355", "Al 7.816 -4.524 5.336", "Al 0.002 3.593 5.340", "N 1.563 0.909 7.242", "N 3.165 3.575 7.246", "N 4.688 0.905 7.313", "N 6.268 3.596 7.250", "N 7.771 0.881 7.291", "N 0.003 9.069 7.229", "N 1.559 6.324 7.197", "N 3.121 -1.752 7.239", "N 4.728 6.296 7.241", "N 6.239 -1.809 7.310", "N 7.811 -4.516 7.244", "N -0.050 3.580 7.240", "Al 3.119 1.792 7.863", "Al 4.706 4.498 7.834", "Al 6.242 1.809 7.878", "Al 7.813 4.513 7.850", "Ga -0.006 7.231 7.874", "Al 1.561 -0.884 7.855", "Ga 3.133 7.228 7.860", "Al 4.682 -0.898 7.874", "Al 6.263 -3.614 7.857", "Al 7.800 -0.910 7.873", "Al -0.003 1.791 7.841", "Ga 1.558 4.501 7.845", "N 3.118 1.752 9.760", "N 4.730 4.487 9.730", "N 6.247 1.801 9.780", "N 7.821 4.503 9.760", "N -0.004 7.222 9.829", "N 1.559 -0.906 9.762", "N 3.085 7.243 9.807", "N 4.676 -0.907 9.781", "N 6.294 -3.585 9.756", "N 7.776 -0.874 9.768", "N 0.011 1.763 9.742", "N 1.560 4.558 9.790", "Al 1.559 0.885 10.372", "Ga 3.133 3.596 10.380", "Al 4.688 0.896 10.375", "Al 6.267 3.600 10.358", "Al 7.804 0.910 10.384", "Al 0.006 9.026 10.377", "Al 1.553 6.331 10.409", "Al 3.115 -1.789 10.384", "Ga 4.695 6.316 10.374", "Al 6.242 -1.795 10.366", "Al 7.823 -4.519 10.351", "Ga -0.013 3.600 10.394", "N 1.560 0.892 12.278", "N 3.082 3.582 12.326", "N 4.681 0.907 12.287", "N 6.252 3.571 12.253", "N 7.817 0.909 12.287", "N 0.048 8.997 12.277", "N 1.561 6.312 12.308", "N 3.122 -1.800 12.289", "N 4.652 6.332 12.316", "N 6.248 -1.752 12.268", "N 7.853 -4.492 12.243", "N -0.004 3.607 12.353", "Al 3.112 1.788 12.888", "Ga 4.685 4.496 12.924", "Al 6.251 1.793 12.881", "Ga 7.827 4.505 12.900", "Al 0.002 7.212 12.895", "Al 1.569 -0.901 12.894", "Al 3.108 7.230 12.903", "Al 4.678 -0.895 12.875", "Ga 6.264 -3.594 12.900", "Al 7.808 -0.885 12.885", "Al 0.013 1.796 12.896", "Al 1.557 4.519 12.910", "N 3.073 1.823 14.785", "N 4.695 4.503 14.878", "N 6.286 1.832 14.783", "N 7.819 4.505 14.856", "N 0.007 7.224 14.807", "N 1.557 -0.904 14.802", "N 3.127 7.218 14.805", "N 4.644 -0.921 14.774", "N 6.258 -3.658 14.847", "N 7.807 -0.852 14.776", "N -0.008 1.751 14.794", "N 1.600 4.541 14.805"]}, "run_times": ["r²SCAN relaxation of the perfect crystal, in the DFT code (4 atoms): 12 s on 8 vCPUs (AMD EPYC).", "r²SCAN relaxation and single point of the perfect alloy, in the DFT code, 3 runs (144 atoms): 223 to 387 s each on 16 vCPUs (AMD EPYC).", "r²SCAN relaxation and single point of the alloy, slipped on one plane, in the DFT code, 54 runs (144 atoms): 201 to 424 s each on 16 vCPUs (AMD EPYC).", "HSE06 single points on r²SCAN's structures, in the DFT code (144 atoms): 169 s on one H100.", "PBEsol search for the perfect crystal's volume, in the DFT code (4 atoms): 4 s on 8 vCPUs (AMD EPYC).", "PBEsol single points on r²SCAN's structures, in the DFT code, 19 runs (144 atoms): 65 to 87 s each on 16 vCPUs (AMD EPYC)."]}